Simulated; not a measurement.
{"series": "The residual resistivity of Al (fcc) with As on sites of Al", "what_changes": "their number", "about": "These values are gathered from the members' own records, and the series may have further members that aren't given here. A pair of members is compared in the methods that have both. The methods disagree on it if two put it in opposite orders, each by more than any stated margin, and it's otherwise too close to tell if one is within that margin. Signs are counted likewise. A percentage is null where the mean size is within the margin. Agreement between methods doesn't show that they're right.", "quantities": [{"quantity": "the residual resistivity, in µΩ·cm", "methods_and_checks": ["The Kubo–Greenwood formula on plane-wave DFT in VASP, with our own extrapolation from an added scattering rate η to none, in three random supercells of about 200 sites, with their atoms at rest after relaxations by a learned potential and then PBEsol. The cells' scatter leaves a value unsure by several per cent or more, in all the methods alike, so close members' order is unsure. We didn't calculate whether a crystal would hold so much disorder. We compared about 680 of our results with about 3 defects for each 100 sites, in PBEsol, with the dilute limit by another method and program, which they needn't match exactly. In hosts with ample carriers, about 530 defects with no spin gave a median of 0.99 times that limit, with four fifths between 0.78 and 1.22 times, and all between 0.3 and 2.5. Another 70 weak scatterers, whose limit is under 5 µΩ·cm, gave 0.8 to 2.3 times, and 34 that were run with spin 0.2 to 1.9. In semimetals and other hosts with few carriers, 46 gave 0.1 to 3.3 times. That leaves out the cases that we call unresolved and ten whose guests lay in another place, and no larger amount was compared. The functionals share these errors, so their spread is no bound on them. This method narrowly passed its lab check on crystals. r²SCAN (or PBEsol, for three with moments) was off by a factor of 1.32 on average, where our limit for passing is 1.35, against the measured residual resistivities of 21 crystals with 2 to 26% of vacancies or solutes. It gave 0.6 to 1.3 times the measured value, but 3.5 times for one nitride whose perfect crystal is unstable. It put in the right order all ten pairs that differ only in amount, and whose measured values differ by over 20%. None had interstitials or exchanged atoms, and none was of NiAl, TiN, Ru, Mo, Rh or Ir."], "members": [{"member": "2.9 for each 100 of all its sites", "r²SCAN": 5.3, "PBEsol": 4.7, "LDA": 4.5}, {"member": "12.0 for each 100 of all its sites", "r²SCAN": 20.5, "PBEsol": 18.3, "LDA": 18.1}], "agreement": {"margin": 2.0, "all methods": {"on_each_member's_sign": {"agree": 2, "disagree": 0}, "on_each_pair's_order": {"agree": 1, "disagree": 0}}, "PBEsol against r²SCAN": {"on_each_member's_sign": {"agree": 2, "disagree": 0}, "on_each_pair's_order": {"agree": 1, "disagree": 0}, "mean_difference": -1.4, "mean_absolute_difference_as_percent_of_the_mean_size": 10.9, "mean_absolute_difference_in_changes_between_members_as_percent_of_their_mean_size": 10.5}, "LDA against r²SCAN": {"on_each_member's_sign": {"agree": 2, "disagree": 0}, "on_each_pair's_order": {"agree": 1, "disagree": 0}, "mean_difference": -1.6, "mean_absolute_difference_as_percent_of_the_mean_size": 12.4, "mean_absolute_difference_in_changes_between_members_as_percent_of_their_mean_size": 10.5}}}]}